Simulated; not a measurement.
{"formula": "BaCaAu2Al2", "space_group": "P-3m1", "property": "relaxed structure and formation energy", "method": {"name": "r²SCAN", "program": "our DFT code", "known_error": "On alloys and other crystals with few anions or none in our tests, it missed measured formation enthalpies by 0.05 eV per atom and volumes by 1.5% on average. Its competing phases and elements may have used any of our builds. Put on one zero, their energies agreed within 0.13 meV per atom in nine of ten, but about one magnetic run in fifty ended in another state."}, "notes": ["A learned potential took the relaxation's first steps, and DFT finished it. No distortion of lower symmetry was looked for, except any that an order of spins or orbitals brings, so the crystal may be unstable against one.", "The values with spin–orbit coupling rest on a further run, with no atom moved. All the others leave it out. In our tests on six compounds, our DFT code and VASP differed by 0.01 eV per atom on average in the coupling's effect on the formation energy.", "The hull is built from a list of measured and predicted phases of these elements, in the same method. Most of those were relaxed by a learned potential and then loosely by DFT, which in a few left the potential's cell as it was.", "In our tests the cohesive energies of 22 transition metals missed by 0.4 eV per atom on average, and a compound carries its elements' errors in proportion.", "The states at the Fermi level are averaged over about 0.1 eV.", "The formation energy is relative to bcc Ba, fcc Ca, fcc Au and fcc Al.", "Our list of phases has no other structure of this formula, so none was compared."], "structure": {"cell": {"a": 4.593, "c": 8.298}, "sites": [["Ba", "1a", 0, 0, 0], ["Ca", "1b", 0, 0, 0.5], ["Au", "2d", "1/3", "2/3", 0.3035], ["Al", "2d", "1/3", "2/3", 0.6959]], "relaxed_in": "r²SCAN", "before_relaxation": {"source": "a calculated one from the Alexandria database", "space_group": "P-3m1", "cell": {"a": 4.649, "c": 8.207}, "sites": [["Ba", "1a", 0, 0, 0], ["Ca", "1b", 0, 0, 0.5], ["Au", "2d", "1/3", "2/3", 0.3043], ["Al", "2d", "1/3", "2/3", 0.695]]}}, "values": {"formation_energy_eV_per_atom": -0.639, "energy_above_hull_meV_per_atom": 87, "cohesive_energy_eV_per_atom": 3.66, "band_gap_eV": 0.0, "states_at_fermi_level_per_eV_per_atom": 0.66, "unenhanced_sommerfeld_coefficient_mJ_per_K2_per_mol_of_atoms": 1.56, "density_g_per_cm3": 6.85, "volume_Å3_per_atom": 25.27, "magnetic_order": "none", "formation_energy_with_spin_orbit_eV_per_atom": -0.661, "band_gap_with_spin_orbit_eV": 0.0, "states_at_fermi_level_with_spin_orbit_per_eV_per_atom": 0.73, "dimensions_of_bonding": 3, "is_polar": false, "nearest_neighbours_Å": {"Au–Al": 2.65, "Ca–Al": 3.11, "Ba–Au": 3.66}, "neighbours": {"Ba": "6 Au at 3.66 Å and 6 Al at 3.66 Å", "Ca": "6 Al at 3.11 Å and 6 Au at 3.11 Å", "Au": "4 Al (3 at 2.65 and 1 at 3.26 Å), 3 Ca at 3.11 Å and 3 Ba at 3.66 Å", "Al": "4 Au (3 at 2.65 and 1 at 3.26 Å), 3 Ca at 3.11 Å and 3 Ba at 3.66 Å"}, "lowest_mixture_of_other_formulas": [{"formula": "BaAuAl", "space_group": "P2_13", "share_of_atoms": 0.5, "formation_energy_eV_per_atom": -0.702, "structure_is_from": "OQMD"}, {"formula": "CaAuAl", "space_group": "Pnma", "share_of_atoms": 0.5, "formation_energy_eV_per_atom": -0.752, "structure_is_from": "the Materials Project"}], "energy_above_that_mixture_meV_per_atom": 87}, "notes_on_the_results": {"notes": ["No lower state came from starting with parallel or opposed spins. The first, coarse run had moments, which died in the relaxation."]}, "run_times": {"relaxation_and_ground_state": ["The learned potential PET-MAD, first guess at the structure, which DFT may not use (6 atoms): 11 s on 4 vCPUs (Intel Xeon).", "Our DFT code, r²SCAN single point, 10 runs: from 5 s (6 atoms, 288 k-points, light settings) to 45 s (12 atoms, 144 k-points, spin-polarised, light settings) on 4 vCPUs, summing to 2.9 min.", "Our DFT code, r²SCAN single point, 2 runs (12 atoms, 144 k-points, spin-polarised, light settings): 13 to 15 s each on 16 vCPUs (AMD EPYC).", "Our DFT code, r²SCAN relaxation, 2 runs (6 atoms, 288 k-points, spin-polarised, 6 steps): 7 to 11 s each on 16 vCPUs (AMD EPYC).", "Our DFT code, r²SCAN single point with band energies (6 atoms, 375 k-points, bands at 178 k-points): 9 s on 4 vCPUs (AMD EPYC).", "Our DFT code, r²SCAN single point with density of states (6 atoms, 196 k-points, 1,568-point k-mesh for the density of states): 12 s on 4 vCPUs (AMD EPYC).", "Our DFT code, r²SCAN+SOC single point with density of states (6 atoms, 196 k-points, 1,568-point k-mesh for the density of states): 17 s on 16 vCPUs (AMD EPYC).", "Together these used 31 vCPU-minutes."]}}